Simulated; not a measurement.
{"formula": "Sr2GeTe4", "space_group": "P2_1/m", "property": "large polarons", "method": {"name": "r²SCAN+rVV10, by Fröhlich's model and Feynman's solution of it, from the band masses, the Born charges and the vibrations at Γ, with the response to a field in r²SCAN", "program": "dft", "known_error": "In our tests on six simple semiconductors and halides, the electrons' coupling lay within 20% of the value that follows from measurements in five (listed by Devreese, arXiv:cond-mat/0004497) and was half of it in CuCl (whose measured phonon we took from memory), and holes, edges of d or f bands and compounds of Pb, Bi or Po weren't tested."}, "notes": ["Spin–orbit coupling is left out. Where an edge is made of the levels of Te, other than s levels, it can change that carrier's mass severalfold, and the other values change with the mass.", "Masses are in electron masses, at the polar phonons' energy from each band edge, and α is the Fröhlich coupling. The model leaves out short-range forces, which can trap a carrier whatever its α.", "Here k is in the reciprocal vectors of the cell that is given."], "caution": "Some of these results are doubtful; see the notes after them.", "values": {"electron_frohlich_coupling": null, "electron_polaron_binding_meV": null, "electron_polaron_mass_m_e": null, "hole_frohlich_coupling": null, "hole_polaron_binding_meV": null, "hole_polaron_mass_m_e": null, "mean_longitudinal_polar_phonon_meV": null}, "structure": {"cell": {"a": 7.56, "b": 7.584, "c": 8.889, "beta": 107.17}, "sites": [["Sr", "2e", 0.2446, 0.25, 0.0644], ["Sr", "2e", 0.235, 0.25, 0.5556], ["Ge", "2e", 0.769, 0.25, 0.1909], ["Te", "2e", 0.5938, 0.25, 0.4004], ["Te", "2e", 0.5863, 0.25, 0.8956], ["Te", "4f", 0, 0.0083, 0.7506]], "relaxed_in": "r²SCAN+rVV10", "starting_structure": "a guess, made by putting other elements into a known structure and scaling its cell"}, "ground_state": {"method": "r²SCAN+rVV10", "program": "dft", "energy_above_hull_meV_per_atom": 73, "magnetic_order": "none"}, "notes_on_the_results": {"notes": ["A vibration at Γ is imaginary, at 44i cm⁻¹, so the crystal would distort. That vibration's kinetic energy is 68% Te and 32% Sr.", "ε∞ is 7.58. What follows is for the undistorted crystal, and leaves out any vibration that stays imaginary with the long wave's own field. By the others, 1/ε∞ − 1/ε₀, as a mean over directions, is 0.0495. The longitudinal polar modes that screen most lie between 13 and 30 meV. Of all this, only ε∞ counts as a value.", "Electrons, at the zone-boundary point k = (0.5, 0, 0): the conductivity mass is 0.41, and α uses ⟨√m⟩² = 0.47. Summed over the polar modes, α is 0.96, and with a mean phonon of 18 meV the length √(ħ/2mω) is 21.3 Å. The polaron is bound by 17.3 meV, and its mass is 0.50. With the band's anisotropy, the coupling is taken to add to the polaron's mass as α = 1.13 would in a round band. By direction and band, the masses run from about 0.21 to 1.3 or more, so one mass stands for them only roughly. None of these numbers for the electrons counts as a value, since the crystal would distort.", "Holes, at Γ: the conductivity mass is 0.35, and α uses ⟨√m⟩² = 0.45. Summed over the polar modes, α is 0.96, and with a mean phonon of 18 meV the length √(ħ/2mω) is 21.5 Å. The polaron is bound by 17.6 meV, and its mass is 0.44. With the band's anisotropy, the coupling is taken to add to the polaron's mass as α = 1.23 would in a round band. By direction and band, the masses run from about 0.15 to 1.0 or more, so one mass stands for them only roughly. None of these numbers for the holes counts as a value, since the crystal would distort.", "With so narrow a calculated gap, ε∞ and a light band's mass can be far off, and the polarons' values with them.", "The remaining notes are on the crystal's structure and ground state.", "Another structure of this formula, one built by analogy with a form of Sr₂GeSe₄, in space group Ama2, lies 39 meV per atom below the crystal.", "In r²SCAN+rVV10, a gap as narrow as this crystal's is often half the real one, or less."]}, "run_times": {"this_property": ["r²SCAN+rVV10 finite-difference Γ-point phonons with their ground state (14 atoms, 80 k-points): 5.1 min on 16 vCPUs (Intel Xeon).", "r²SCAN DFPT permittivity and Born charges with their ground state (14 atoms, 80 k-points, 252-point k-mesh for the density and further k-points of its own for the field's response): 13 min on 16 vCPUs (Intel Xeon).", "r²SCAN+rVV10 single point with band energies, 2 runs (14 atoms, 48 k-points, bands at 105 k-points): 38 to 99 s each on 16 vCPUs (Intel Xeon).", "Together these used 5.4 vCPU-hours."]}}